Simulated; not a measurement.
{"formula": "YRuIr", "space_group": "Imma", "property": "magnetic moments under pressure", "method": {"name": "r²SCAN, from cells of slightly less and more volume with the shape and atoms relaxed, at 0 K", "program": "dft", "known_error": "In our tests of r²SCAN on three strongly magnetic metals, the net moment's fall with pressure was within 12% of the measured one in two of them, but three times too small in YFe₂, and in 29 crystals whose d ln m/d ln V was 1 or more, another meta-GGA found no magnetic order in half, and typically differed by a factor of two in the rest."}, "notes": ["The values leave out spin–orbit coupling."], "caution": "The crystal's structure or ground state is in some doubt; see the notes after the results.", "values": {"log_moment_slope_with_log_volume": 9.17, "hydrostatic_bulk_modulus_GPa": 193}, "structure": {"cell": {"a": 5.164, "b": 5.404, "c": 7.631}, "sites": [["Y", "4e", 0, 0.25, 0.6224], ["Ru", "4c", 0.25, 0.25, 0.25], ["Ir", "4a", 0, 0, 0]], "relaxed_in": "r²SCAN", "starting_structure": "a calculated one from the Alexandria database"}, "ground_state": {"method": "r²SCAN", "program": "dft", "energy_above_hull_meV_per_atom": 4, "magnetic_order": "ferromagnetic", "kind_of_order_is_decided_in_this_method": false}, "notes_on_the_results": {"notes": ["With 2% less and more volume (steps of 0.02 in ln V), and the shape and atoms relaxed, in the same magnetic order, the pressure changes by +4.04 and −3.68 GPa, which is a bulk modulus of 193 GPa. Each 1% of volume changes a by 0.30%, b by 0.34% and c by 0.35%.", "The integral of the spin density's size, which is 0.16 μB per atom, changes by −17.59% when squeezed and by +19.10% when stretched, so d ln m/d ln V is 9.17. The net moment changes by −0.051 and +0.054 μB per formula unit.", "The remaining notes are on the crystal's structure and ground state.", "The magnetic order is undecided, since the lowest states are too close to rank with confidence. DFT often gives a metal weak moments that the real one lacks, so this one's may not be real."]}, "run_times": {"this_property": ["r²SCAN relaxation in a fixed cell, 6 runs (6 atoms, 10×10×10 k-mesh, spin-polarised): from 17 s (1 step) to 27 s (3 steps) on 16 vCPUs (AMD EPYC), summing to 2.3 min."]}}